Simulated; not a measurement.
{"property": "capture of carriers at a defect's level", "host": "wurtzite AlN", "formula": "AlN", "space_group": "P6_3mc", "defect": "Si on a site of Al next to a vacancy of N", "symbol": "Si_Al–v_N", "level": "(+2/+1)", "series": ["Capture at the levels of Si_Al–v_N in wurtzite AlN", "Capture at the (+2/+1) level of Si_Al in wurtzite AlN, alone and with a neighbouring defect", "Capture at the (+2/+1) level of v_N in wurtzite AlN, alone and with a neighbouring defect"], "method": "Every value is calculated by DFT, and not measured, in our plane-wave PAW DFT code. Each is under its method's name: the screened hybrid HSE06; DD-r²SCAN, which is r²SCAN with a share of 1/ε∞ = 0.236 of unscreened exact exchange; the middle-range hybrid HISS; or plain r²SCAN, whose gap is too narrow. The cell has 160 sites, on r²SCAN's lattice, with one mean-value k-point and smooth cutoffs centred on 480 eV (HSE06 and HISS) and 510 eV (DD-r²SCAN and r²SCAN). Each charge's start came from a search of many sites, shapes and spins in r²SCAN and HSE06, on an earlier build. HSE06 relaxed those starts. To find two states that a downhill path joins, one charge's structure is then given the other charge and relaxed. Each method relaxed both states at those spins, and followed each along the line through the minima, with closed shells kept unpolarised. Lower electronic states were searched for at both minima's structures, and not at the other points. The points take a looser SCF tolerance than the default, which moved a test's energy by under 0.2 meV. Where the carrier leaves its orbital on the defect, the difference of the two curves is extended as a straight line. Levels have Kumagai and Oba's correction (Phys. Rev. B 89, 195205), and count from that method's own band edges. The ions beyond the cell are added, as a second vibration that a point charge displaces, to the relaxation energies, Huang–Rhys factors, light, barriers and cross-sections. Cross-sections follow Alkauskas, Yan and Van de Walle (Phys. Rev. B 90, 075202), on each method's anharmonic curves. All take HSE06's electron–phonon coupling with the bands within 26 meV of the edge, uncorrected for the cell's charge, and a point charge's Sommerfeld factor at HSE06's harmonic mean mass. That analysis is by our own code. There is no spin–orbit coupling, dispersion term, vibrational entropy or narrowing of the gap by vibrations.", "lab_check": {"result": "This kind missed most of the marks that were set before it was compared with measurements. Only its levels passed. The figures are HSE06's, mostly for Si, Ge and GaN, and no gate oxide or silicon nitride was checked.", "levels": "Passed in HSE06 and DD-r²SCAN, and missed in the other two. 55 of 57 were found, and missed by 0.13 eV on average (10% of the gap), and by up to 0.67. DD-r²SCAN's missed by 0.13, HISS's by 0.18 and r²SCAN's by 0.28. Differences within a host missed by 0.14 eV, which is 90% of their mean size, though those over 0.2 eV had the right sign in 93% of pairs. The only three in oxides (Ga₂O₃ and ZnO) were all about 0.4 eV too shallow (34 to 71% of their depth). HSE06's gaps of GaN and AlN are 8% too narrow, and the other hybrids' 5 to 16% too wide. Oxides' gaps may be further off.", "relaxation_energies": "Missed. 20 were too large by 0.17 eV on average (53% of the measured mean), as an offset and not a factor, and the other hybrids' were larger still. In GaN about 0.07 eV of that comes from how the measured ones are defined. Changes within a host were good to 28%, and those over 0.1 eV had the right sign in 96% of pairs. Ten phonon energies were 37% too low, largely as they leave out the ions beyond the cell.", "light": "Missed. All 16 energies were too low, by 0.45 eV on average (17%; DD-r²SCAN's missed by 12% and HISS's by 11%) and by up to 1.3 in ZnO, though changes over 0.2 eV within a host all had the right sign. Ten widths in GaN were within 11% on average, but their order was unreliable.", "cross_sections": "Missed badly. 30 of 44 got a value. The 16 that release under three times their relaxation energy were off by a median factor of 10, and by up to 10⁵. The other 14 were off by a median factor of about 6,000, and by up to 10¹⁰ or more, nearly all too low, as were all 7 at attractive centres.", "barriers": "Missed. The cross-sections' own had a value for only 11, which missed by 0.02 eV on average, or as much as their size. Of the 16 classical barriers on the curves, 8 were under 0.1 eV, and the rest were 0.12 to 2.3 eV. So a high barrier or a small cross-section here doesn't show that the real capture is slow."}, "known_error": "A random sample, of 69 levels of 25 defects, was repeated in HSE06 in a cell about twice as large, at one k-point. In gaps over 2 eV the levels moved by 0.3% of the gap on average, the relaxation energies by 1.5% of their mean and the barriers by 5% of theirs. In narrower gaps those were 1.3%, 7% and 27%, the last mostly in a few cases. Cross-sections typically moved under twofold, but at worst by over 10⁵ (in Ge). By the later, fuller set of those repeats, about one in nine distances between the minima, and one in seven Huang–Rhys factors, moved by 10% or more. Searching 26 crossings in all coordinates changed their barriers by about 20% of their mean, and lowered 5 by over 0.1 eV. In a small cell, VASP's HSE06 repeated 172 sums of the two relaxation energies to 0.3% of their mean in the wider gaps, and to 0.5% in the narrower. In one more it ended in another electronic state, and was 55% higher. A barrier that rests on an extended curve is rough. Searching 61 defects again, with three times the random moves, found a lower state at 7 of their 183 stable charges (4%).", "definitions": "Q is the mass-weighted distance along the straight line from the higher charge's minimum (x = 0) to the lower's (x = 1). A charge's relaxation energy is its energy at the other's structure above its own minimum. Its phonon energy is from the cell's curvature along Q about that minimum, and its Huang–Rhys factor counts the phonons in its relaxation. A barrier on the curves is the least classical energy at which the two states meet, with the carrier at its band's edge. Tunnelling or a crossing off the line can make a real activation energy far lower, and a repulsive centre's field adds to it. Marcus's is (released − λ)²/4λ, for the mean relaxation energy λ, where the two are within twofold. A capture is inverted if it releases more than the final charge's relaxation energy. Light's energies are vertical ones, between the level and that band's edge. They're given where they lie in the gap and both charges keep the carrier on the defect, and don't show that it glows. A width is at half height, for a Gaussian. It takes one vibration along the line for all those in the cell, and so is narrower than they would give wherever soft and stiff ones both take part. A cross-section is for direct capture by many phonons alone, into one final structure, and is the coefficient over √(3kT/m), with the density-of-states mass. It leaves out capture through excited or hydrogen-like states, other vibrations, Auger capture and light, so a real one can be far larger. The carrier is taken to be in its band, though many oxides trap holes by themselves. A host's atom between the sites, with an empty site beside it, has sometimes just swung aside by about 1 Å, with its bonds whole. A small v is a vacancy.", "notes_with_values_in_HSE06_unless_they_name_another_method": ["Some of these results are doubtful; see the notes after them."], "band_gap_eV": {"HSE06": 5.59, "DD-r²SCAN": 6.65, "HISS": 6.62, "r²SCAN": 4.91}, "level_above_valence_band_eV": {"HSE06": 3.15, "DD-r²SCAN": 3.63, "HISS": 3.7, "r²SCAN": 2.52}, "distance_between_the_minima_u½Å": {"HSE06": 2.06, "DD-r²SCAN": 2.09, "HISS": 2.16, "r²SCAN": 1.97}, "longest_move_of_an_atom_Å": {"HSE06": 0.23, "DD-r²SCAN": 0.24, "HISS": 0.25, "r²SCAN": 0.21}, "part_of_each_relaxation_energy_from_ions_beyond_the_cell_eV": 0.2, "states": [{"charge": 2, "net_spin_μB": 0, "structure_in_HSE06": "One Si lies on a 4-fold site of Al, with 3 N at 1.77 Å. A 4-fold site of N is empty, 1.90 Å from the Si.", "relaxation_energy_eV": {"HSE06": 0.89, "DD-r²SCAN": 0.93, "HISS": 0.97, "r²SCAN": 0.86}, "phonon_energy_meV": {"HSE06": 36, "DD-r²SCAN": 36, "HISS": 36, "r²SCAN": 37}, "Huang_Rhys_factor": {"HSE06": 21.0, "DD-r²SCAN": 22.0, "HISS": 23.0, "r²SCAN": 20.0}}, {"charge": 1, "net_spin_μB": 1, "structure_in_HSE06": "One Si lies on a 4-fold site of Al, with 3 N at 1.79 to 1.80 Å. A 4-fold site of N is empty, 1.96 Å from the Si.", "relaxation_energy_eV": {"HSE06": 0.94, "DD-r²SCAN": 0.99, "HISS": 1.02, "r²SCAN": 0.91}, "phonon_energy_meV": {"HSE06": 40, "DD-r²SCAN": 41, "HISS": 41, "r²SCAN": 41}, "Huang_Rhys_factor": {"HSE06": 20.0, "DD-r²SCAN": 21.0, "HISS": 22.0, "r²SCAN": 19.0}}], "electron_capture": {"reaction": "Si_Al–v_N(+2) + e⁻ → Si_Al–v_N(+1)", "centre": "attractive", "energy_released_eV": {"HSE06": 2.45, "DD-r²SCAN": 3.02, "HISS": 2.91, "r²SCAN": 2.38}, "barrier_rests_on_an_extended_curve_in": "HSE06, DD-r²SCAN, HISS and r²SCAN", "Marcus's_barrier_eV": {"HSE06": 0.64, "DD-r²SCAN": 1.11, "HISS": 0.92, "r²SCAN": 0.64}, "emitted_light_eV": {"HSE06": 1.51, "DD-r²SCAN": 2.03, "HISS": 1.89, "r²SCAN": 1.48}, "its_width_at_0_K_eV": {"HSE06": 0.52, "DD-r²SCAN": 0.54, "HISS": 0.54, "r²SCAN": 0.52}, "absorbed_light_that_frees_the_carrier_eV": {"HSE06": 3.34, "DD-r²SCAN": 3.95, "HISS": 3.88, "r²SCAN": 3.24}, "doubts_on_the_cross_section": "An attractive centre often captures much faster through its hydrogen-like states.", "direct_multiphonon_cross_section_at_300_K_cm²": {"HSE06": 3.7e-19, "DD-r²SCAN": 2.1e-22, "HISS": 2.6e-21, "r²SCAN": 5.2e-19}, "its_range_among_the_hybrids_in_decades": 3.2, "in_HSE06": {"coupling_eV_per_u½Å": 0.024, "coupling_taken_at": "Si_Al–v_N(+1)", "Sommerfeld_factor_at_300_K": 22.0, "coefficient_at_300_K_cm³_per_s": 7.9e-12, "cross_section_cm²": {"150 K": 1.4e-19, "450 K": 1.5e-18}, "its_activation_energy_near_300_K_eV": 0.07}}, "hole_capture": {"reaction": "Si_Al–v_N(+1) + h⁺ → Si_Al–v_N(+2)", "centre": "repulsive", "energy_released_eV": {"HSE06": 3.15, "DD-r²SCAN": 3.63, "HISS": 3.7, "r²SCAN": 2.52}, "barrier_on_the_curves_eV": {"DD-r²SCAN": "over 2.5", "HISS": "over 2.5"}, "Marcus's_barrier_eV": {"HSE06": 1.36, "DD-r²SCAN": 1.87, "HISS": 1.84, "r²SCAN": 0.76}, "emitted_light_eV": {"HSE06": 2.25, "DD-r²SCAN": 2.7, "HISS": 2.73, "r²SCAN": 1.67}, "its_width_at_0_K_eV": {"HSE06": 0.51, "DD-r²SCAN": 0.52, "HISS": 0.53, "r²SCAN": 0.51}, "absorbed_light_that_frees_the_carrier_eV": {"HSE06": 4.09, "DD-r²SCAN": 4.62, "HISS": 4.73, "r²SCAN": 3.43}, "doubts_on_the_cross_section": "In HSE06 the capture releases over three times its relaxation energy, where one vibration gives far too little, and other routes usually take over. The coupling along the line is very weak, as it is where symmetry forbids it, so other vibrations, or a band just past the edge, may carry the capture.", "direct_multiphonon_cross_section_at_300_K_cm²": {"HSE06": "under 1e-24", "DD-r²SCAN": "under 1e-24", "HISS": "under 1e-24", "r²SCAN": "under 1e-24"}, "in_HSE06": {"coupling_eV_per_u½Å": 0.0025, "coupling_taken_at": "Si_Al–v_N(+2)", "Sommerfeld_factor_at_300_K": 0.0011}}, "agreement_between_methods": {"the_level_lies": {"in the gap's upper half": "HSE06, DD-r²SCAN, HISS and r²SCAN"}, "the_lower_barrier_on_the_curves_is": {"the electron's": "HSE06, DD-r²SCAN, HISS and r²SCAN"}, "the_electron's_capture_is": {"inverted": "HSE06, DD-r²SCAN, HISS and r²SCAN"}, "the_hole's_capture_is": {"inverted": "HSE06, DD-r²SCAN, HISS and r²SCAN"}, "range_of_λ_among_the_hybrids_as_percent_of_its_mean": 8}, "atoms_in_HSE06": {"orbital_that_takes_the_carrier": "By Löwdin's projections at x = 0.5 and one k-point, which can make like atoms differ, it has 33% on Si1 (mostly p), 12% on Al1 (mostly p), 11% on Al2 (mostly p) and 9% on Al3 (mostly p), and 2% on the half of the atoms that is furthest from the defect.", "bonds_and_near_distances_that_change_most_Å_from_+2_to_+1": ["Al3–Al2 3.354 → 3.022", "Al1–Al3 3.353 → 3.029", "Al1–Al2 3.300 → 3.021", "Al3–N6 1.832 → 1.887", "N8–Al2 1.844 → 1.891", "N7–Al1 1.844 → 1.889", "Al4–N1 1.962 → 1.918", "Al2–N4 1.857 → 1.901", "Al1–N5 1.858 → 1.901"], "shortest_distances_between_a_vacancy's_neighbours_Å": ["Al–Al 3.30 → 3.02 (3.11 in the perfect crystal)", "Al–Si 3.20 → 3.17 (3.11 in the perfect crystal)", "Al–Al 3.35 → 3.02 (3.07 in the perfect crystal)", "Al–Al 3.35 → 3.03 (3.07 in the perfect crystal)", "Al–Si 3.19 → 3.19 (3.11 in the perfect crystal)", "Al–Si 3.27 → 3.20 (3.07 in the perfect crystal)"], "columns": "atom | place at x = 0, in Å from the defect's middle | move to x = 1, in Å | moments at x = 0 and 1, in μB | Bader charges likewise", "nearest_atoms": ["Si1 | 0.78 0.45 0.30 | 0.04 0.04 0.03 | 0.00 0.29 | 1.91 2.04", "N1 | 0.77 2.12 -0.28 | 0.05 0.05 0.01 | 0.00 0.04 | -2.45 -2.46", "N2 | 2.22 -0.40 -0.28 | 0.05 0.02 0.02 | 0.00 0.04 | -2.45 -2.46", "N3 | 0.77 0.45 2.08 | 0.05 0.03 0.05 | 0.00 0.05 | -2.45 -2.46", "Al1 | -0.77 -2.35 0.32 | -0.08 0.11 -0.08 | 0.00 0.11 | 2.30 1.97", "Al2 | -2.42 0.51 0.32 | 0.07 -0.12 -0.08 | 0.00 0.11 | 2.29 2.01", "Al3 | -0.77 -0.45 -2.44 | -0.06 -0.04 0.21 | 0.00 0.09 | 2.37 2.13", "N4 | -2.33 0.45 2.18 | 0.02 -0.01 -0.03 | 0.00 0.00 | -2.48 -2.48", "N5 | -0.78 -2.23 2.18 | -0.01 0.02 -0.04 | 0.00 0.00 | -2.48 -2.48", "N6 | 0.78 0.45 -2.81 | -0.05 -0.03 0.05 | 0.00 0.00 | -2.49 -2.48", "N7 | 0.78 -3.14 -0.31 | -0.03 0.04 0.00 | 0.00 0.00 | -2.48 -2.48", "N8 | -2.33 2.24 -0.31 | 0.02 -0.05 0.00 | 0.00 0.00 | -2.48 -2.48", "Al4 | 2.35 3.13 0.30 | 0.02 0.02 0.01 | 0.00 0.01 | 2.48 2.48"]}, "curves_in_HSE06": {"columns": "x | Q in u½Å | the cell's energy in eV above its own minimum, of Si_Al–v_N(+2) | of Si_Al–v_N(+1). Brackets mark a point that the curve leaves out, as one charge's electrons are changing their state there or before it, and a dash one that wasn't obtained.", "points": ["-2.07 | -4.26 | 2.596 | –", "-1.50 | -3.09 | 1.393 | –", "-0.97 | -2.00 | 0.592 | (2.433)", "-0.46 | -0.94 | 0.134 | 1.489", "0.00 | 0.00 | 0.000 | 0.739", "0.25 | 0.51 | 0.042 | 0.427", "0.75 | 1.54 | 0.385 | 0.050", "1.00 | 2.06 | 0.694 | 0.000", "1.42 | 2.93 | 1.439 | 0.152", "1.83 | 3.77 | 2.452 | 0.618", "2.23 | 4.59 | 3.748 | 1.421", "2.63 | 5.41 | 5.392 | 2.629"]}, "host_crystal": {"primitive_cell_Å": ["3.1071 0.0000 0.0000", "-1.5536 2.6908 0.0000", "0.0000 0.0000 4.9789"], "supercell_matrix": [[-4, 0, 0], [1, -2, 2], [2, 5, 0]], "nearest_image_Å": 12.4, "means_over_directions_in_r²SCAN": {"optical_permittivity": 4.24, "static_permittivity": 8.23, "mean_longitudinal_optical_phonon_meV": 113}, "masses_of_one_band_and_valley_in_HSE06": {"electron": {"density_of_states": 0.3, "harmonic_mean": 0.3}, "hole": {"density_of_states": 1.6, "harmonic_mean": 0.64}}}, "notes_on_the_results": {"notes_with_values_in_HSE06_unless_they_name_another_method": ["In the search for starts this pair at +2 lay above its separated parts at every Fermi level, so there it isn't bound, and would last only while they can't move."]}, "run_times": ["HSE06 relaxation and search for lower electronic states in our DFT code, 3 runs (159 atoms): 16 to 29 s each on one H100.", "HSE06 in our DFT code: both charges' relaxations, the points of both curves, and the searches for lower electronic states (159 atoms): 103 s on one H100.", "HSE06 relaxation of the perfect supercell, and band edges in the primitive cell, in our DFT code (160 atoms): 16 s on one H200.", "HSE06 electron–phonon couplings with the band edges in our DFT code (159 atoms): 91 s on one H100.", "DD-r²SCAN in our DFT code: both charges' relaxations, the points of both curves, and the searches for lower electronic states (159 atoms): 130 s on one H100.", "DD-r²SCAN relaxation of the perfect supercell, and band edges in the primitive cell, in our DFT code (160 atoms): 17 s on one H200.", "HISS in our DFT code: both charges' relaxations, the points of both curves, and the searches for lower electronic states (159 atoms): 165 s on one H100.", "HISS relaxation of the perfect supercell, and band edges in the primitive cell, in our DFT code (160 atoms): 34 s on one H200.", "r²SCAN in our DFT code: both charges' relaxations, the points of both curves, and the searches for lower electronic states (159 atoms): 490 s on 32 vCPUs (AMD EPYC 9755).", "r²SCAN relaxation of the perfect supercell, and band edges in the primitive cell, in our DFT code (160 atoms): 12 s on one H200."]}